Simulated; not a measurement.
{"formula": "TaV(PO4)3", "space_group": "R3c", "property": "phonon spectrum", "method": {"name": "harmonic phonons by finite displacements in r²SCAN+U", "program": "Our DFT code for the forces and phonopy 4.13 for the interpolation, with our own scripts for the force constants and sums", "known_error": "In our tests of r²SCAN, 11 of 136 crystals with a measured structure had an imaginary mode, and in 7 crystals whose lowest mode was at 20i to 73i cm⁻¹, VASP's lay within 9 cm⁻¹ of it."}, "notes": ["The force constants are from frozen waves at 4 distinct wavevectors, on a superlattice that is at least 17 Å across.", "The LO–TO splitting is from Born charges and ε∞ found by perturbation theory in our DFT code with PBEsol+U, on the crystal as relaxed in PBEsol+U, with a U of 2.4 eV on V, so the longitudinal modes and the highest frequency are less sure than the rest.", "The optical frequencies at Γ are without the shift of the longitudinal modes.", "The zone's boundary is listed only where a wave doubles the cell.", "The dispersion's lines are in the reciprocal axes of the conventional cell, and run from Γ up to the wave that doubles the primitive cell. A point with * is interpolated, which is least sure for the lowest branches, and can make a real mode imaginary. At ζ = 0 the longitudinal modes have their shift for that direction. Only the lowest and the highest modes are listed, and … stands for the rest.", "A negative frequency is an imaginary one.", "Wavevectors q are in the reciprocal axes of the conventional cell.", "The values leave out spin–orbit coupling.", "The remaining notes are on the crystal's structure and ground state.", "r²SCAN+U can choose the wrong magnetic order, or give one to a crystal that really has none.", "A U can give moments to a compound with one d electron that really has none, as it does the metal SrVO₃, and VO₂, whose ions really pair."], "caution": "Some of these results are doubtful; see the notes after them.", "values": {"has_imaginary_modes": null, "most_imaginary_frequency_cm-1": null, "most_imaginary_at": null, "highest_frequency_cm-1": null, "optical_frequencies_at_gamma_cm-1": null, "highest_longitudinal_frequency_at_gamma_cm-1": null, "frequencies_at_zone_boundary_cm-1": null, "dispersion_cm-1": null, "density_of_states": null, "mean_frequency_cm-1": null, "zero_point_energy_meV_per_atom": null, "vibrational_entropy_J_per_K_mol_atoms": null, "isochoric_heat_capacity_J_per_K_mol_atoms": null}, "structure": {"cell": {"a": 8.6, "c": 21.62}, "sites": [["Ta", "6a", 0, 0, -0.0014], ["V", "6a", 0, 0, 0.2181], ["P", "18b", 0.0561, 0.3777, 0.2775], ["O", "18b", 0.0201, 0.1931, 0.5531], ["O", "18b", 0.0357, 0.1933, 0.27], ["O", "18b", 0.1565, 0.4661, 0.6166], ["O", "18b", 0.1657, 0.467, 0.335]], "relaxed_in": "r²SCAN+U (U = 1 eV on V)", "starting_structure": "a guess, made by putting other elements into another crystal's structure, and relaxing or resizing it with learned potentials"}, "ground_state": {"method": "r²SCAN+U", "program": "our DFT code", "energy_above_hull_meV_per_atom": 0, "magnetic_order": "ferromagnetic", "kind_of_order_is_decided_in_this_method": false}, "notes_on_the_results": {"notes": ["There are imaginary modes at 4 of the 4 wavevectors that were calculated. The lowest calculated mode is 920i cm⁻¹ at Γ. It has 93% of its kinetic energy on O. O moves furthest. So the crystal, as calculated, would distort at 0 K. But the noise in the force constants is put at 3.11 eV/Å², far above the usual. With a Hubbard U that can mean that the slightest shifts rearrange the electrons, so that the forces aren't proportional to them. The size of that frequency then means little.", "The sums over the modes don't count as values, since they need every mode to be real. With every imaginary mode, which is 4.2% of all, taken as a real one of the same size, the sums over the zone give a mean frequency of 507 cm⁻¹, a zero-point energy of 94.3 meV per atom, and at 298 K an entropy of 15.8 and a heat capacity of 15.9 J/(K·mol of atoms). The lowest gap in the spectrum runs from 460 to 531 cm⁻¹.", "With a Hubbard U, so large an imaginary mode, beside unusually noisy force constants, probably means that the electrons' calculated state is itself unstable, or nearly so, to an order of charges or orbitals that its cell or symmetry leaves out. It then doesn't show that the real crystal distorts. So none of its frequencies counts as a value.", "The forces are those of its calculated ferromagnetic order at 0 K.", "The remaining notes are on the crystal's structure and ground state.", "The magnetic order is undecided, since the lowest states are too close to rank with confidence.", "The gap depends on the order: in r²SCAN+U and on the same k-points, another state, with opposed spins and no net moment, has a gap that is 0.15 eV wider."]}, "run_times": {"this_property": ["Our DFT code, r²SCAN+U single point, 154 runs (spin-polarised): from 29 s (34 atoms, 4×4×4 k-mesh) to 7.6 min (68 atoms, 32 k-points) on 16 vCPUs, summing to 11 h.", "Our DFT code, PBEsol+U single point, 2 runs (34 atoms, 3×3×3 k-mesh, spin-polarised): 26 to 27 s each on 4 vCPUs (AMD EPYC).", "Our DFT code, PBEsol+U single point, 2 runs (34 atoms, spin-polarised): 18 s (108 k-points) and 25 s (128 k-points) on 16 vCPUs (AMD EPYC).", "Our DFT code, PBEsol+U search for the lowest filling of the orbitals (34 atoms, 9 k-points, spin-polarised, light settings): 5.2 min on 4 vCPUs (AMD EPYC).", "Our DFT code, PBEsol+U relaxation (34 atoms, 50 k-points, spin-polarised, 7 steps): 30 s on 16 vCPUs (AMD EPYC).", "Our DFT code, PBEsol+U single point with band energies, 2 runs (34 atoms, 108 k-points, spin-polarised): 29 s (bands at 11 k-points) and 45 s (bands at 50 k-points) on 16 vCPUs (AMD EPYC).", "Our DFT code, PBEsol+U DFPT permittivity and Born charges with their ground state (34 atoms, 4×4×4 k-mesh, 4×4×4 k-mesh for the field's response in a reduced basis, spin-polarised): 6.5 min on 16 vCPUs (AMD EPYC).", "phonopy, phonon spectrum and thermal properties from given force constants (34 atoms): 11 s on 4 vCPUs (AMD EPYC).", "phonopy, phonon density of states from given force constants (34 atoms): 5 s on 4 vCPUs (AMD EPYC).", "phonopy, phonon dispersion from given force constants (34 atoms): 2 s on 4 vCPUs (AMD EPYC).", "Together these used 176 vCPU-hours."]}}